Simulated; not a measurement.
{"material": "Ni₂Ga₃ on InAlP₂(001)", "family": "metallic compounds on III–V and II–VI semiconductors", "design": {"semiconductor": "InAlP2", "face": "(001)", "contact": "Ni2Ga3"}, "name": "Ni₂Ga₃ on InAlP₂(001)", "semiconductor": "InAlP2", "semiconductor_face": "(001)", "contact": "Ni2Ga3", "contact_structure": "relaxed from COD 7221118", "contact_space_group": "P-3m1", "spin": "none, so any magnetic order is left out", "terminating_element": null, "segregated_element": null, "method": "Periodic cells of alternating semiconductor and contact, each with two interfaces and its own orientation of the contact, which takes the strain. The learned potential PET-MAD chose each cell's endings and arrangement. Our DFT code then relaxed all but the semiconductor's middle in r²SCAN (PAW, 480 eV). A barrier joins r²SCAN's Fermi level to the bulk's HSE06 band edges through the electrostatic potential in that middle, with spin–orbit coupling in the valence edge. It and the interface energy are means of the cell's two interfaces. The interface energy is against the bulk semiconductor and the strained contact, whose strain energy is the learned potential's, at the chemical potentials given, which are in the middle of any range that is left free, and against the pure element for any added atoms. That with no reservoir has each cell at the potentials that favour it least, of those that the two crystals allow with the difference between the two mixed elements held as given. A relaxation has settled once its forces are under 0.12 eV/Å and the next step promises under 0.03 eV, or once they are under 0.35 eV/Å and two steps have gained under 0.03 eV.", "check_against_measurements": {"summary": "This method failed its comparison with measurements on such contacts. Against 47 published barriers of cleanly laid contacts on III–V crystals, nearly all pure metals and two on an antimony-covered face, it was 0.30 eV off (root mean square), and 0.19 eV too low on average. The difference between two contacts on one crystal was 0.22 eV off, which is worse than the 0.17 eV of predicting none, though the difference between two semiconductors under one metal did beat that. These compounds, the ordered alloys and interface energies are unchecked. So these values are this method's, and aren't known to be a real contact's.", "properties": {}}, "notes": ["every interface is clean and at 0 K; the search lets the outer 3 to 4 Å of each crystal mix, which for a reactive metal can take up most or all of the contact, as that may be only 11 Å thick", "the search is short and can miss the lowest arrangement, and the barriers have no image lowering or band bending", "the k-mesh is shifted to leave out the zone's centre, so states at a band's very edge aren't sampled; a negative barrier means that the Fermi level lies in the band, and its size is rough", "VASP supplied the band edges' small steps from the k-mesh to the true extrema, and the spin–orbit shift", "the two mixed elements' chemical potentials differ as the energies of formation of InP and AlP do, or as nearly as the contact allows", "InAlP₂ is an ordered crystal, which stands for the alloy with equal parts"], "caution": "Some of these results are doubtful; see the notes after them.", "electron_barrier_eV": 0.98, "hole_barrier_eV": 1.25, "hse06_band_gap_eV": 2.23, "interface_energy_J_per_m2": 0.93, "interface_energy_with_no_reservoir_J_per_m2": 1.46, "values_are": "means over the cells", "cells_without_a_result": 0, "barrier_standard_error_eV": 0.1, "barrier_standard_error_is": "from the 0.14 eV by which such a contact's cells usually scatter", "chemical_potentials_against_the_elements_eV": {"In": -0.36, "Al": -1.1, "P": -0.36, "Ni": -0.53, "Ga": -0.35}, "cells": [{"contact_face": "(10-11)", "contact_strains_percent": [0.8, -0.2], "area_angstrom2": 96.6, "formula": "Al24Ga48In24Ni42P54", "electron_barrier_eV": 1.02, "hole_barrier_eV": 1.21, "interface_energy_J_per_m2": 0.83, "rough_electron_barriers_at_the_semiconductors_upper_and_lower_faces_from_the_field_in_its_middle_eV": [1.17, 0.86], "k_mesh": [4, 2, 1], "largest_force_eV_per_angstrom": 0.045, "relaxation_settled": true, "thickest_mixed_layer_angstrom": 0.0, "contact_atoms": 90, "contact_atoms_over_3.6_angstrom_from_the_semiconductors": 58, "structure_from_the_learned_potential": {"lattice_angstrom": [[8.024, 0.0, 0.0], [0.0, 12.035, 0.0], [-0.006, 4.194, 36.403]], "species": ["Ni", "Ni", "Ni", "Ni", "Ni", "Ni", "Ni", "Ni", "Ga", "Ga", "Ga", "Ga", "Ga", "Ga", "Ga", "Ga", "Ga", "Ga", "Ga", "Ga", "Ni", "Ni", "Ni", "Ni", "Ni", "Ni", "Ni", "Ni", "P", "P", "P", "P", "P", "P", "In", "In", "In", "In", "In", "In", "P", "P", "P", "P", "P", "P", "Al", "Al", "Al", "Al", "Al", "Al", "P", "P", "P", "P", "P", "P", "In", "In", "In", "In", "In", "In", "P", "P", "P", "P", "P", "P", "Al", "Al", "Al", "Al", "Al", "Al", "P", "P", "P", "P", "P", "P", "In", "In", "In", "In", "In", "In", "P", "P", "P", "P", "P", "P", "Al", "Al", "Al", "Al", "Al", "Al", "P", "P", "P", "P", "P", "P", "In", "In", "In", "In", "In", "In", "P", "P", "P", "P", "P", "P", "Al", "Al", "Al", "Al", "Al", "Al", "P", "P", "P", "P", "P", "P", "Ni", "Ni", "Ni", "Ni", "Ni", "Ni", "Ni", "Ni", "Ni", "Ni", "Ga", "Ga", "Ga", "Ga", "Ga", "Ga", "Ga", "Ga", "Ga", "Ga", "Ga", "Ga", "Ni", "Ni", "Ni", "Ni", "Ni", "Ni", "Ni", "Ni", "Ga", "Ga", "Ga", "Ga", "Ga", "Ga", "Ga", "Ga", "Ga", "Ga", "Ga", "Ga", "Ni", "Ni", "Ni", "Ni", "Ni", "Ni", "Ni", "Ni", "Ga", "Ga", "Ga", "Ga", "Ga", "Ga", "Ga", "Ga", "Ga", "Ga", "Ga", "Ga"], "cartesian_positions_angstrom": [[0.005, 0.052, -15.466], [2.013, 6.082, -15.398], [4.016, 0.064, -15.412], [6.017, 6.082, -15.399], [0.003, 7.875, -15.292], [4.014, 7.888, -15.268], [2.028, 1.879, -15.253], [6.001, 1.879, -15.253], [0.002, 10.074, -14.064], [5.999, 4.08, -14.036], [2.029, 4.081, -14.036], [6.014, 8.085, -13.983], [2.013, 8.085, -13.983], [0.002, 2.036, -13.966], [1.985, 11.886, -13.97], [6.042, 11.886, -13.97], [4.014, 10.166, -13.888], [0.001, 5.946, -13.769], [4.015, 1.891, -13.778], [4.012, 5.956, -13.736], [-0.001, 8.123, -12.572], [4.011, 8.192, -12.539], [1.923, 1.983, -12.515], [6.106, 1.982, -12.512], [0.005, 3.961, -12.473], [4.017, 3.906, -12.461], [6.125, 10.078, -12.433], [1.911, 10.078, -12.431], [1.174, 0.027, -11.574], [6.855, 0.027, -11.574], [2.006, 4.028, -11.464], [6.027, 4.029, -11.465], [6.022, 8.016, -11.468], [1.995, 8.015, -11.468], [1.975, 1.974, -9.854], [6.048, 1.972, -9.856], [2.007, 6.032, -9.86], [6.03, 6.032, -9.86], [6.047, 10.068, -9.83], [1.974, 10.068, -9.829], [4.012, 1.958, -8.333], [4.012, 10.078, -8.313], [0.007, 6.027, -8.289], [4.019, 6.023, -8.304], [0.0, 2.014, -8.266], [8.023, 10.043, -8.25], [4.016, 4.004, -7.027], [4.017, 8.036, -7.016], [8.028, 4.028, -6.987], [0.004, 8.023, -6.981], [4.015, 12.042, -6.976], [0.003, 0.015, -6.971], [6.018, 0.002, -5.69], [6.012, 4.008, -5.711], [6.014, 8.026, -5.706], [2.012, 0.002, -5.69], [2.02, 4.008, -5.711], [2.019, 8.026, -5.706], [6.018, 10.03, -4.14], [6.018, 2.006, -4.14], [6.018, 6.018, -4.14], [2.006, 10.03, -4.14], [2.006, 2.006, -4.14], [2.006, 6.018, -4.14], [0.0, 10.03, -2.588], [0.0, 2.006, -2.588], [0.0, 6.018, -2.588], [4.012, 10.03, -2.588], [4.012, 2.006, -2.588], [4.012, 6.018, -2.588], [0.0, 0.0, -1.294], [0.0, 4.012, -1.294], [0.0, 8.024, -1.294], [4.012, 12.035, -1.294], [4.012, 4.012, -1.294], [4.012, 8.024, -1.294], [6.018, 0.0, 0.0], [6.018, 4.012, 0.0], [6.018, 8.024, 0.0], [2.006, 0.0, 0.0], [2.006, 4.012, 0.0], [2.006, 8.024, 0.0], [6.018, 10.03, 1.552], [6.018, 2.006, 1.552], [6.018, 6.018, 1.552], [2.006, 10.03, 1.552], [2.006, 2.006, 1.552], [2.006, 6.018, 1.552], [0.0, 10.03, 3.104], [0.0, 2.006, 3.104], [0.0, 6.018, 3.104], [4.012, 10.03, 3.104], [4.012, 2.006, 3.104], [4.012, 6.018, 3.104], [0.0, 0.0, 4.398], [0.0, 4.012, 4.398], [0.0, 8.024, 4.398], [4.012, 12.035, 4.398], [4.012, 4.012, 4.398], [4.012, 8.024, 4.398], [6.018, -0.021, 5.692], [6.018, 4.012, 5.691], [6.018, 8.026, 5.69], [2.006, -0.021, 5.692], [2.006, 4.012, 5.691], [2.006, 8.025, 5.69], [6.014, 1.994, 7.224], [2.002, 1.994, 7.224], [2.002, 6.025, 7.248], [6.014, 6.025, 7.248], [2.003, 10.017, 7.271], [6.015, 10.017, 7.271], [8.02, 1.981, 8.771], [4.009, 1.981, 8.771], [8.02, 6.044, 8.792], [4.009, 6.044, 8.792], [8.022, 9.987, 8.825], [4.01, 9.987, 8.825], [4.011, 4.012, 10.005], [8.023, 4.012, 10.005], [8.023, 12.009, 10.066], [4.011, 12.009, 10.066], [4.012, 8.005, 10.21], [-0.0, 8.005, 10.21], [2.002, 3.99, 11.41], [6.014, 3.991, 11.41], [2.002, 0.073, 11.452], [6.014, 0.073, 11.452], [2.006, 7.95, 11.488], [6.017, 7.95, 11.487], [4.008, 4.047, 12.484], [8.02, 4.047, 12.484], [2.003, 10.06, 12.499], [6.015, 10.06, 12.499], [8.02, 11.945, 12.584], [4.008, 11.946, 12.584], [2.004, 2.043, 12.601], [6.015, 2.043, 12.601], [2.004, 5.923, 12.606], [6.016, 5.923, 12.606], [8.021, 6.044, 13.903], [4.009, 6.042, 13.904], [8.021, 2.077, 13.943], [4.009, 2.077, 13.944], [2.003, 8.148, 13.953], [6.014, 8.148, 13.953], [8.018, 9.939, 13.99], [4.006, 9.938, 13.989], [6.015, 11.903, 14.078], [2.003, 11.903, 14.078], [6.012, 4.009, 14.148], [2.0, 4.009, 14.148], [2.006, 6.157, 15.326], [6.014, 6.157, 15.325], [4.01, 0.093, 15.363], [8.022, 0.094, 15.364], [2.006, 1.917, 15.432], [6.015, 1.917, 15.432], [8.022, 7.954, 15.435], [4.01, 7.952, 15.435], [4.009, 10.159, 16.739], [8.021, 10.16, 16.74], [6.012, 4.185, 16.761], [2.005, 4.185, 16.762], [8.022, 2.062, 16.808], [4.01, 2.052, 16.818], [2.004, 8.073, 16.825], [6.015, 8.073, 16.825], [6.014, 11.983, 16.914], [2.001, 11.983, 16.914], [8.019, 5.985, 16.878], [4.007, 5.989, 16.896], [6.012, 2.189, 18.144], [2.008, 2.189, 18.144], [8.022, 8.201, 18.164], [4.01, 8.202, 18.166], [6.014, 10.005, 18.308], [2.004, 10.005, 18.308], [8.021, 4.003, 18.275], [4.01, 3.996, 18.284], [6.002, 0.207, 19.556], [2.013, 0.207, 19.556], [8.02, 6.229, 19.553], [4.008, 6.237, 19.586], [2.01, 4.148, 19.609], [6.01, 4.148, 19.609], [4.009, 10.136, 19.662], [8.021, 10.126, 19.659], [8.019, 2.005, 19.676], [4.007, 2.037, 19.753], [2.004, 8.026, 19.712], [6.009, 8.026, 19.712]]}, "structure_relaxed_in_r2scan": {"lattice_angstrom": [[8.024, 0.0, 0.0], [0.0, 12.035, 0.0], [-0.002, 4.159, 36.401]], "species": ["Ni", "Ni", "Ni", "Ni", "Ni", "Ni", "Ni", "Ni", "Ga", "Ga", "Ga", "Ga", "Ga", "Ga", "Ga", "Ga", "Ga", "Ga", "Ga", "Ga", "Ni", "Ni", "Ni", "Ni", "Ni", "Ni", "Ni", "Ni", "P", "P", "P", "P", "P", "P", "In", "In", "In", "In", "In", "In", "P", "P", "P", "P", "P", "P", "Al", "Al", "Al", "Al", "Al", "Al", "P", "P", "P", "P", "P", "P", "In", "In", "In", "In", "In", "In", "P", "P", "P", "P", "P", "P", "Al", "Al", "Al", "Al", "Al", "Al", "P", "P", "P", "P", "P", "P", "In", "In", "In", "In", "In", "In", "P", "P", "P", "P", "P", "P", "Al", "Al", "Al", "Al", "Al", "Al", "P", "P", "P", "P", "P", "P", "In", "In", "In", "In", "In", "In", "P", "P", "P", "P", "P", "P", "Al", "Al", "Al", "Al", "Al", "Al", "P", "P", "P", "P", "P", "P", "Ni", "Ni", "Ni", "Ni", "Ni", "Ni", "Ni", "Ni", "Ni", "Ni", "Ga", "Ga", "Ga", "Ga", "Ga", "Ga", "Ga", "Ga", "Ga", "Ga", "Ga", "Ga", "Ni", "Ni", "Ni", "Ni", "Ni", "Ni", "Ni", "Ni", "Ga", "Ga", "Ga", "Ga", "Ga", "Ga", "Ga", "Ga", "Ga", "Ga", "Ga", "Ga", "Ni", "Ni", "Ni", "Ni", "Ni", "Ni", "Ni", "Ni", "Ga", "Ga", "Ga", "Ga", "Ga", "Ga", "Ga", "Ga", "Ga", "Ga", "Ga", "Ga"], "cartesian_positions_angstrom": [[0.001, 0.058, -15.447], [2.008, 6.087, -15.395], [4.013, 0.065, -15.39], [6.018, 6.087, -15.395], [0.001, 7.891, -15.328], [4.013, 7.901, -15.297], [2.033, 1.878, -15.268], [5.993, 1.878, -15.268], [0.002, 10.069, -14.078], [6.0, 4.088, -14.014], [2.027, 4.088, -14.014], [6.013, 8.072, -13.977], [2.014, 8.072, -13.977], [0.002, 2.066, -13.98], [1.994, 11.902, -13.952], [6.033, 11.902, -13.952], [4.013, 10.147, -13.895], [0.001, 5.942, -13.807], [4.013, 1.922, -13.773], [4.013, 5.954, -13.768], [0.002, 8.136, -12.595], [4.014, 8.172, -12.559], [1.909, 1.981, -12.506], [6.117, 1.981, -12.506], [0.002, 3.959, -12.47], [4.014, 3.927, -12.446], [6.138, 10.072, -12.433], [1.887, 10.072, -12.433], [1.18, 0.018, -11.546], [6.846, 0.018, -11.546], [2.002, 4.047, -11.455], [6.026, 4.047, -11.455], [6.027, 7.992, -11.471], [2.002, 7.992, -11.471], [1.97, 1.987, -9.863], [6.055, 1.986, -9.864], [1.997, 6.038, -9.836], [6.028, 6.038, -9.836], [6.056, 10.05, -9.843], [1.969, 10.05, -9.842], [4.013, 1.961, -8.356], [4.013, 10.07, -8.341], [0.001, 6.015, -8.276], [4.013, 6.013, -8.298], [0.001, 2.018, -8.274], [8.024, 10.024, -8.261], [4.013, 3.994, -7.024], [4.013, 8.033, -7.021], [8.025, 4.019, -6.979], [0.002, 8.014, -6.979], [4.013, 12.037, -6.994], [0.001, 0.006, -6.984], [6.016, 0.002, -5.694], [6.008, 4.006, -5.7], [6.009, 8.028, -5.699], [2.01, 0.002, -5.694], [2.018, 4.006, -5.701], [2.017, 8.028, -5.699], [6.018, 10.03, -4.14], [6.018, 2.006, -4.14], [6.018, 6.018, -4.14], [2.006, 10.03, -4.14], [2.006, 2.006, -4.14], [2.006, 6.018, -4.14], [0.0, 10.03, -2.588], [0.0, 2.006, -2.588], [0.0, 6.018, -2.588], [4.012, 10.03, -2.588], [4.012, 2.006, -2.588], [4.012, 6.018, -2.588], [0.0, 0.0, -1.294], [0.0, 4.012, -1.294], [0.0, 8.024, -1.294], [4.012, 12.035, -1.294], [4.012, 4.012, -1.294], [4.012, 8.024, -1.294], [6.018, 0.0, 0.0], [6.018, 4.012, 0.0], [6.018, 8.024, 0.0], [2.006, 0.0, 0.0], [2.006, 4.012, 0.0], [2.006, 8.024, 0.0], [6.018, 10.03, 1.552], [6.018, 2.006, 1.552], [6.018, 6.018, 1.552], [2.006, 10.03, 1.552], [2.006, 2.006, 1.552], [2.006, 6.018, 1.552], [0.0, 10.03, 3.104], [0.0, 2.006, 3.104], [0.0, 6.018, 3.104], [4.012, 10.03, 3.104], [4.012, 2.006, 3.104], [4.012, 6.018, 3.104], [0.0, 0.0, 4.398], [0.0, 4.012, 4.398], [0.0, 8.024, 4.398], [4.012, 12.035, 4.398], [4.012, 4.012, 4.398], [4.012, 8.024, 4.398], [6.018, -0.019, 5.696], [6.018, 4.017, 5.696], [6.018, 8.029, 5.691], [2.006, -0.019, 5.696], [2.006, 4.017, 5.696], [2.006, 8.029, 5.691], [6.017, 1.996, 7.228], [2.005, 1.996, 7.228], [2.005, 6.029, 7.25], [6.017, 6.029, 7.25], [2.005, 10.017, 7.273], [6.017, 10.017, 7.273], [8.023, 1.985, 8.778], [4.011, 1.986, 8.779], [8.023, 6.053, 8.799], [4.011, 6.055, 8.8], [8.023, 9.991, 8.827], [4.011, 9.992, 8.827], [4.012, 4.02, 9.999], [8.023, 4.017, 9.998], [8.024, 12.009, 10.067], [4.012, 12.009, 10.067], [4.012, 8.018, 10.211], [0.0, 8.017, 10.211], [2.006, 4.013, 11.419], [6.017, 4.013, 11.419], [2.005, 0.086, 11.439], [6.018, 0.086, 11.439], [2.006, 7.96, 11.488], [6.018, 7.96, 11.488], [4.011, 4.061, 12.479], [8.023, 4.062, 12.478], [2.004, 10.06, 12.52], [6.018, 10.06, 12.52], [8.023, 11.936, 12.573], [4.011, 11.938, 12.57], [2.005, 2.081, 12.594], [6.018, 2.081, 12.594], [2.007, 5.935, 12.621], [6.016, 5.935, 12.621], [8.023, 6.052, 13.905], [4.012, 6.051, 13.907], [8.023, 2.058, 13.906], [4.012, 2.059, 13.908], [2.006, 8.152, 13.964], [6.017, 8.152, 13.964], [8.023, 9.951, 14.002], [4.011, 9.949, 13.998], [6.017, 11.914, 14.065], [2.006, 11.914, 14.065], [6.016, 4.02, 14.157], [2.007, 4.02, 14.157], [2.006, 6.161, 15.35], [6.016, 6.162, 15.35], [4.011, 0.109, 15.375], [8.023, 0.111, 15.376], [2.006, 1.918, 15.427], [6.016, 1.918, 15.427], [8.023, 7.957, 15.441], [4.011, 7.954, 15.441], [4.011, 10.161, 16.745], [8.023, 10.161, 16.751], [6.012, 4.193, 16.772], [2.01, 4.193, 16.772], [8.023, 2.083, 16.787], [4.011, 2.076, 16.795], [2.005, 8.069, 16.825], [6.017, 8.069, 16.825], [6.017, 11.981, 16.908], [2.005, 11.981, 16.908], [8.023, 5.985, 16.878], [4.011, 5.992, 16.897], [6.011, 2.18, 18.13], [2.011, 2.18, 18.13], [8.023, 8.19, 18.173], [4.011, 8.2, 18.168], [6.015, 9.998, 18.312], [2.007, 9.998, 18.312], [8.023, 3.994, 18.283], [4.011, 3.991, 18.297], [6.004, 0.191, 19.548], [2.017, 0.191, 19.548], [8.023, 6.206, 19.554], [4.011, 6.215, 19.583], [2.01, 4.12, 19.627], [6.012, 4.12, 19.627], [4.011, 10.12, 19.661], [8.023, 10.111, 19.654], [8.023, 1.992, 19.668], [4.011, 2.016, 19.741], [2.01, 8.007, 19.713], [6.011, 8.007, 19.713]]}}, {"contact_face": "(01-11)", "contact_strains_percent": [0.8, -0.2], "area_angstrom2": 96.6, "formula": "Al24Ga56In24Ni43P54", "electron_barrier_eV": 0.95, "hole_barrier_eV": 1.29, "interface_energy_J_per_m2": 1.04, "k_mesh": [4, 2, 1], "largest_force_eV_per_angstrom": 0.069, "relaxation_settled": true, "thickest_mixed_layer_angstrom": 0.0, "contact_atoms": 99, "contact_atoms_over_3.6_angstrom_from_the_semiconductors": 64, "structure_from_the_learned_potential": {"lattice_angstrom": [[8.024, 0.0, 0.0], [0.0, 12.035, 0.0], [3.995, 5.842, 37.928]], "species": ["Ga", "Ga", "Ga", "Ga", "Ni", "Ni", "Ni", "Ni", "Ga", "Ga", "Ga", "Ga", "Ni", "Ni", "Ni", "Ni", "Ga", "Ga", "Ga", "Ga", "Ga", "Ga", "Ni", "Ni", "Ni", "Ga", "Ni", "Ni", "Ga", "P", "P", "P", "P", "P", "P", "In", "In", "In", "In", "In", "In", "P", "P", "P", "P", "P", "P", "Al", "Al", "Al", "Al", "Al", "Al", "P", "P", "P", "P", "P", "P", "In", "In", "In", "In", "In", "In", "P", "P", "P", "P", "P", "P", "Al", "Al", "Al", "Al", "Al", "Al", "P", "P", "P", "P", "P", "P", "In", "In", "In", "In", "In", "In", "P", "P", "P", "P", "P", "P", "Al", "Al", "Al", "Al", "Al", "Al", "P", "P", "P", "P", "P", "P", "In", "In", "In", "In", "In", "In", "P", "P", "P", "P", "P", "P", "Al", "Al", "Al", "Al", "Al", "Al", "P", "P", "P", "P", "P", "P", "Ni", "Ni", "Ni", "Ni", "Ni", "Ni", "Ga", "Ga", "Ga", "Ga", "Ga", "Ga", "Ga", "Ga", "Ni", "Ni", "Ni", "Ni", "Ga", "Ga", "Ga", "Ga", "Ni", "Ni", "Ni", "Ni", "Ga", "Ga", "Ga", "Ga", "Ga", "Ga", "Ga", "Ga", "Ni", "Ni", "Ni", "Ni", "Ga", "Ga", "Ga", "Ga", "Ni", "Ni", "Ni", "Ni", "Ga", "Ga", "Ga", "Ga", "Ga", "Ga", "Ga", "Ga", "Ni", "Ni", "Ni", "Ni", "Ga", "Ga", "Ga", "Ga", "Ni", "Ni", "Ni", "Ni", "Ga", "Ga", "Ga", "Ga"], "cartesian_positions_angstrom": [[0.09, 3.815, -15.568], [3.99, 3.815, -15.562], [6.047, 9.816, -15.524], [2.037, 9.799, -15.518], [2.043, 2.225, -15.205], [0.045, 8.221, -15.104], [4.038, 8.224, -15.104], [6.052, 2.248, -15.108], [6.057, 6.933, -14.683], [2.046, 6.869, -14.678], [4.031, 1.002, -14.631], [0.051, 1.015, -14.617], [2.036, 11.703, -14.01], [6.05, 11.735, -13.989], [0.058, 5.748, -13.999], [4.049, 5.753, -13.999], [6.054, 4.25, -13.945], [0.014, 10.294, -13.876], [4.055, 10.295, -13.872], [2.023, 3.998, -13.673], [8.027, 7.924, -12.706], [4.002, 7.924, -12.707], [2.022, 1.798, -12.561], [4.054, 0.133, -12.433], [0.016, 0.121, -12.429], [4.333, 2.54, -12.291], [6.089, 5.975, -12.33], [2.083, 5.882, -12.307], [7.726, 2.542, -12.273], [4.134, 4.914, -11.94], [8.034, 4.919, -11.937], [2.035, 11.791, -11.697], [6.045, 11.909, -11.623], [6.006, 8.118, -11.397], [1.996, 8.055, -11.375], [2.018, 2.114, -10.03], [6.038, 2.036, -9.99], [6.031, 10.118, -9.826], [2.02, 10.07, -9.8], [5.988, 6.069, -9.784], [1.978, 5.978, -9.777], [4.008, 2.016, -8.374], [0.032, 2.01, -8.366], [4.029, 10.043, -8.268], [8.03, 10.041, -8.269], [3.992, 6.005, -8.239], [7.998, 6.002, -8.24], [4.017, 0.042, -7.011], [0.018, 0.038, -7.007], [4.015, 3.97, -6.993], [8.022, 3.968, -6.991], [4.009, 8.033, -6.97], [8.022, 8.03, -6.971], [6.028, 0.013, -5.718], [6.019, 3.998, -5.701], [6.017, 8.024, -5.694], [2.018, 0.01, -5.708], [2.008, 4.002, -5.703], [2.004, 8.024, -5.693], [6.018, 10.03, -4.14], [6.018, 2.006, -4.14], [6.018, 6.018, -4.14], [2.006, 10.03, -4.14], [2.006, 2.006, -4.14], [2.006, 6.018, -4.14], [0.0, 10.03, -2.588], [0.0, 2.006, -2.588], [0.0, 6.018, -2.588], [4.012, 10.03, -2.588], [4.012, 2.006, -2.588], [4.012, 6.018, -2.588], [0.0, 0.0, -1.294], [0.0, 4.012, -1.294], [0.0, 8.024, -1.294], [4.012, 12.035, -1.294], [4.012, 4.012, -1.294], [4.012, 8.024, -1.294], [6.018, 0.0, 0.0], [6.018, 4.012, 0.0], [6.018, 8.024, 0.0], [2.006, 0.0, 0.0], [2.006, 4.012, 0.0], [2.006, 8.024, 0.0], [6.018, 10.03, 1.552], [6.018, 2.006, 1.552], [6.018, 6.018, 1.552], [2.006, 10.03, 1.552], [2.006, 2.006, 1.552], [2.006, 6.018, 1.552], [0.0, 10.03, 3.104], [0.0, 2.006, 3.104], [0.0, 6.018, 3.104], [4.012, 10.03, 3.104], [4.012, 2.006, 3.104], [4.012, 6.018, 3.104], [0.0, 0.0, 4.398], [0.0, 4.012, 4.398], [0.0, 8.024, 4.398], [4.012, 12.035, 4.398], [4.012, 4.012, 4.398], [4.012, 8.024, 4.398], [6.018, 0.006, 5.706], [6.018, 4.01, 5.693], [6.018, 8.0, 5.693], [2.006, 0.006, 5.706], [2.006, 4.01, 5.693], [2.006, 8.001, 5.693], [6.012, 10.013, 7.22], [2.0, 10.013, 7.22], [1.999, 2.022, 7.261], [6.01, 2.022, 7.261], [6.02, 6.002, 7.259], [2.008, 6.002, 7.26], [4.007, 9.983, 8.77], [8.019, 9.984, 8.771], [8.017, 2.046, 8.815], [4.005, 2.044, 8.816], [0.003, 5.974, 8.825], [4.015, 5.974, 8.825], [3.981, 12.02, 9.998], [7.994, 12.023, 9.999], [4.02, 7.985, 10.062], [0.007, 7.985, 10.063], [4.006, 4.008, 10.217], [8.018, 4.008, 10.217], [1.975, 12.017, 11.373], [5.986, -0.015, 11.372], [1.999, 3.923, 11.527], [6.011, 3.925, 11.527], [2.022, 8.217, 11.541], [6.033, 8.221, 11.543], [4.028, 7.826, 12.483], [0.017, 7.826, 12.482], [2.174, 10.141, 12.534], [6.198, 10.147, 12.534], [1.962, 1.87, 12.604], [5.98, 1.873, 12.604], [6.019, 6.058, 12.807], [2.005, 6.057, 12.807], [3.958, 0.367, 12.974], [7.968, 0.357, 12.977], [4.1, 9.795, 13.975], [0.089, 9.789, 13.984], [6.019, 3.665, 14.13], [2.007, 3.664, 14.129], [2.046, 8.272, 14.158], [6.056, 8.273, 14.154], [8.017, 2.238, 14.441], [4.005, 2.239, 14.443], [0.026, 6.97, 14.756], [4.039, 6.971, 14.756], [2.001, 1.025, 14.921], [6.014, 1.026, 14.922], [6.038, 5.771, 15.284], [2.026, 5.771, 15.283], [4.017, 11.757, 15.388], [0.006, 11.756, 15.391], [6.051, 10.215, 15.702], [4.02, 4.23, 15.73], [2.042, 10.215, 15.705], [0.009, 4.229, 15.73], [2.026, 7.744, 16.72], [4.021, 1.712, 16.858], [6.037, 7.742, 16.721], [0.009, 1.712, 16.858], [4.029, 6.209, 17.079], [6.034, 0.164, 17.154], [0.018, 6.209, 17.078], [2.022, 0.166, 17.153], [6.034, 4.977, 17.651], [0.021, 10.943, 17.654], [2.022, 4.975, 17.651], [4.03, 10.944, 17.653], [2.025, 9.693, 18.183], [4.028, 3.717, 18.214], [6.036, 9.694, 18.173], [0.016, 3.718, 18.213], [4.023, 8.154, 18.499], [6.03, 2.153, 18.547], [0.026, 8.154, 18.499], [2.018, 2.158, 18.544], [4.021, 5.688, 19.614], [6.036, 11.677, 19.614], [0.024, 5.688, 19.615], [2.024, 11.682, 19.613], [6.034, 4.137, 19.935], [0.021, 10.131, 19.919], [2.022, 4.14, 19.943], [4.026, 10.131, 19.918], [0.014, 2.889, 20.508], [2.024, 8.882, 20.492], [4.031, 2.888, 20.509], [6.035, 8.86, 20.438], [4.023, 7.642, 21.017], [6.035, 1.621, 21.034], [0.025, 7.643, 21.014], [2.023, 1.632, 21.024], [6.032, 6.083, 21.368], [0.02, 0.086, 21.323], [2.025, 6.107, 21.395], [4.028, 0.087, 21.321]]}, "structure_relaxed_in_r2scan": {"lattice_angstrom": [[8.024, 0.0, 0.0], [0.0, 12.035, 0.0], [3.999, 5.848, 37.93]], "species": ["Ga", "Ga", "Ga", "Ga", "Ni", "Ni", "Ni", "Ni", "Ga", "Ga", "Ga", "Ga", "Ni", "Ni", "Ni", "Ni", "Ga", "Ga", "Ga", "Ga", "Ga", "Ga", "Ni", "Ni", "Ni", "Ga", "Ni", "Ni", "Ga", "P", "P", "P", "P", "P", "P", "In", "In", "In", "In", "In", "In", "P", "P", "P", "P", "P", "P", "Al", "Al", "Al", "Al", "Al", "Al", "P", "P", "P", "P", "P", "P", "In", "In", "In", "In", "In", "In", "P", "P", "P", "P", "P", "P", "Al", "Al", "Al", "Al", "Al", "Al", "P", "P", "P", "P", "P", "P", "In", "In", "In", "In", "In", "In", "P", "P", "P", "P", "P", "P", "Al", "Al", "Al", "Al", "Al", "Al", "P", "P", "P", "P", "P", "P", "In", "In", "In", "In", "In", "In", "P", "P", "P", "P", "P", "P", "Al", "Al", "Al", "Al", "Al", "Al", "P", "P", "P", "P", "P", "P", "Ni", "Ni", "Ni", "Ni", "Ni", "Ni", "Ga", "Ga", "Ga", "Ga", "Ga", "Ga", "Ga", "Ga", "Ni", "Ni", "Ni", "Ni", "Ga", "Ga", "Ga", "Ga", "Ni", "Ni", "Ni", "Ni", "Ga", "Ga", "Ga", "Ga", "Ga", "Ga", "Ga", "Ga", "Ni", "Ni", "Ni", "Ni", "Ga", "Ga", "Ga", "Ga", "Ni", "Ni", "Ni", "Ni", "Ga", "Ga", "Ga", "Ga", "Ga", "Ga", "Ga", "Ga", "Ni", "Ni", "Ni", "Ni", "Ga", "Ga", "Ga", "Ga", "Ni", "Ni", "Ni", "Ni", "Ga", "Ga", "Ga", "Ga"], "cartesian_positions_angstrom": [[0.071, 3.832, -15.59], [4.006, 3.832, -15.587], [6.047, 9.818, -15.505], [2.035, 9.798, -15.497], [2.039, 2.247, -15.221], [0.034, 8.247, -15.112], [4.041, 8.249, -15.114], [6.05, 2.268, -15.155], [6.054, 6.932, -14.68], [2.042, 6.9, -14.675], [4.026, 1.067, -14.567], [0.047, 1.069, -14.565], [2.034, 11.724, -14.03], [6.046, 11.762, -14.0], [0.06, 5.762, -14.014], [4.047, 5.768, -14.017], [6.05, 4.221, -13.917], [0.011, 10.331, -13.87], [4.06, 10.331, -13.871], [2.03, 4.015, -13.692], [8.002, 7.925, -12.713], [4.001, 7.926, -12.714], [2.032, 1.8, -12.577], [4.057, 0.12, -12.396], [0.01, 0.121, -12.395], [4.321, 2.56, -12.195], [6.09, 5.954, -12.329], [2.082, 5.889, -12.302], [7.765, 2.564, -12.195], [4.111, 4.92, -11.95], [8.051, 4.923, -11.944], [2.034, 11.765, -11.736], [6.046, 11.838, -11.594], [5.992, 8.099, -11.398], [1.981, 8.087, -11.395], [2.022, 2.084, -10.027], [6.037, 1.992, -10.025], [6.028, 10.08, -9.813], [2.015, 10.083, -9.796], [5.994, 5.995, -9.808], [1.981, 6.02, -9.782], [4.022, 1.996, -8.379], [0.017, 1.995, -8.377], [4.023, 10.041, -8.268], [8.028, 10.04, -8.267], [4.0, 5.998, -8.251], [7.997, 5.998, -8.25], [4.014, 0.034, -7.005], [0.012, 0.033, -7.003], [4.012, 3.957, -7.005], [8.022, 3.957, -7.005], [4.007, 8.027, -6.978], [8.02, 8.027, -6.978], [6.024, 0.009, -5.702], [6.017, 4.002, -5.698], [6.014, 8.025, -5.687], [2.012, 0.006, -5.694], [2.005, 4.002, -5.7], [2.002, 8.022, -5.686], [6.018, 10.03, -4.14], [6.018, 2.006, -4.14], [6.018, 6.018, -4.14], [2.006, 10.03, -4.14], [2.006, 2.006, -4.14], [2.006, 6.018, -4.14], [0.0, 10.03, -2.588], [0.0, 2.006, -2.588], [0.0, 6.018, -2.588], [4.012, 10.03, -2.588], [4.012, 2.006, -2.588], [4.012, 6.018, -2.588], [0.0, 0.0, -1.294], [0.0, 4.012, -1.294], [0.0, 8.024, -1.294], [4.012, 12.035, -1.294], [4.012, 4.012, -1.294], [4.012, 8.024, -1.294], [6.018, 0.0, 0.0], [6.018, 4.012, 0.0], [6.018, 8.024, 0.0], [2.006, 0.0, 0.0], [2.006, 4.012, 0.0], [2.006, 8.024, 0.0], [6.018, 10.03, 1.552], [6.018, 2.006, 1.552], [6.018, 6.018, 1.552], [2.006, 10.03, 1.552], [2.006, 2.006, 1.552], [2.006, 6.018, 1.552], [0.0, 10.03, 3.104], [0.0, 2.006, 3.104], [0.0, 6.018, 3.104], [4.012, 10.03, 3.104], [4.012, 2.006, 3.104], [4.012, 6.018, 3.104], [0.0, 0.0, 4.398], [0.0, 4.012, 4.398], [0.0, 8.024, 4.398], [4.012, 12.035, 4.398], [4.012, 4.012, 4.398], [4.012, 8.024, 4.398], [6.018, 0.009, 5.708], [6.018, 4.014, 5.695], [6.018, 7.996, 5.691], [2.007, 0.009, 5.708], [2.006, 4.014, 5.695], [2.006, 7.995, 5.69], [6.023, 10.007, 7.217], [2.011, 10.006, 7.216], [2.01, 2.025, 7.264], [6.021, 2.025, 7.265], [6.019, 6.004, 7.273], [2.007, 6.004, 7.272], [4.019, 9.971, 8.766], [8.031, 9.973, 8.766], [8.029, 2.046, 8.818], [4.016, 2.045, 8.819], [0.002, 5.978, 8.84], [4.013, 5.977, 8.84], [4.012, 12.01, 9.975], [8.024, 12.012, 9.976], [4.014, 7.986, 10.076], [0.003, 7.987, 10.076], [4.009, 4.003, 10.234], [8.02, 4.004, 10.234], [2.016, 12.007, 11.357], [6.026, -0.026, 11.354], [2.001, 3.934, 11.538], [6.013, 3.932, 11.536], [2.018, 8.238, 11.544], [6.029, 8.234, 11.545], [4.023, 7.802, 12.482], [0.012, 7.802, 12.481], [2.111, 10.15, 12.545], [6.129, 10.15, 12.539], [1.97, 1.858, 12.62], [5.988, 1.857, 12.623], [6.022, 6.066, 12.804], [2.008, 6.068, 12.806], [3.975, 0.437, 12.987], [7.987, 0.426, 12.991], [4.085, 9.824, 13.915], [0.07, 9.82, 13.921], [6.027, 3.649, 14.142], [2.015, 3.649, 14.143], [2.034, 8.265, 14.165], [6.045, 8.267, 14.165], [8.028, 2.234, 14.496], [4.016, 2.235, 14.499], [0.02, 6.95, 14.752], [4.034, 6.952, 14.753], [2.01, 1.014, 14.938], [6.022, 1.012, 14.937], [6.036, 5.763, 15.293], [2.024, 5.763, 15.293], [4.022, 11.742, 15.39], [0.012, 11.74, 15.393], [6.047, 10.223, 15.683], [4.024, 4.228, 15.752], [2.037, 10.224, 15.68], [0.014, 4.226, 15.752], [2.026, 7.746, 16.718], [4.024, 1.711, 16.873], [6.038, 7.746, 16.717], [0.018, 1.712, 16.873], [4.03, 6.212, 17.086], [6.036, 0.161, 17.153], [0.02, 6.212, 17.086], [2.024, 0.159, 17.156], [6.035, 4.982, 17.648], [0.02, 10.936, 17.645], [2.023, 4.977, 17.651], [4.032, 10.937, 17.644], [2.026, 9.697, 18.169], [4.028, 3.713, 18.243], [6.037, 9.697, 18.17], [0.018, 3.713, 18.243], [4.028, 8.157, 18.509], [6.034, 2.163, 18.548], [0.025, 8.157, 18.509], [2.022, 2.166, 18.549], [4.026, 5.692, 19.635], [6.037, 11.693, 19.604], [0.023, 5.692, 19.635], [2.024, 11.692, 19.609], [6.035, 4.16, 19.937], [0.02, 10.15, 19.905], [2.024, 4.163, 19.954], [4.027, 10.15, 19.904], [0.015, 2.905, 20.519], [2.024, 8.895, 20.47], [4.032, 2.905, 20.519], [6.036, 8.877, 20.438], [4.024, 7.655, 21.025], [6.036, 1.635, 21.036], [0.025, 7.656, 21.025], [2.024, 1.645, 21.032], [6.036, 6.099, 21.388], [0.02, 0.097, 21.332], [2.025, 6.122, 21.411], [4.031, 0.097, 21.332]]}}], "notes_on_the_results": {"notes": ["in cells 1 and 2 the two interfaces together are rich in the semiconductor's anions, as the search could choose among a face's endings and add atoms; a real contact with fewer to draw on could have another barrier", "the search could add or remove atoms at the chemical potentials given, as if from a reservoir, and the interface energy includes what that gained; had the two crystals been their only source, with pure elements left over or the alloy's proportions shifted, the same cells would give 1.46 J/m², or less if those elements reacted in turn", "along (001) this ordered alloy is a stack of pure planes, and the search tried only three of each face's four endings, so which parent compound's layer meets the contact, and a surplus of up to a plane, may come from that limit or from only a slight preference"]}, "run_times": ["structure search with the learned potential PET-MAD, 6 runs (134 to 201 atoms): 537 to 1,526 s each on 16 vCPUs (AMD EPYC, Intel Xeon).", "r²SCAN relaxation in our DFT code, 2 runs (192 to 201 atoms): 250 to 292 s each on 16 vCPUs (AMD EPYC, Intel Xeon).", "r²SCAN single point in our DFT code (192 atoms): 1,038 s on 16 vCPUs (AMD EPYC).", "r²SCAN single point in our DFT code (201 atoms): 115 s on 60 vCPUs (AMD EPYC)."]}